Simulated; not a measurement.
{"formula": "AgPd(BF4)F2", "space_group": "P1", "property": "spin–orbit splittings at the band edges", "method": {"name": "r²SCAN with spin–orbit coupling", "program": "dft", "known_error": "In our tests on 11 semiconductors with no atom heavier than tellurium, r²SCAN's split-off energies were typically 5% under the measured ones (in Carrier and Wei, arXiv:cond-mat/0403409), while its gaps are usually too narrow, and its spin splittings have had only one test against measurement (Sakano et al., arXiv:1205.3005)."}, "notes": ["The bands, and so the gap, were made self-consistent with spin–orbit coupling, with no atom moved.", "Coordinates of k are in the reciprocal axes of the conventional cell.", "The remaining notes are on the crystal's structure and ground state.", "r²SCAN puts Cu's and Ag's filled d levels too high, so such a compound's gap is typically 1 to 2 eV too narrow, and can close."], "caution": "The crystal's structure or ground state is in some doubt; see the notes after the results.", "values": {"r²SCAN_gap_without_the_coupling_eV": 1.45, "r²SCAN_gap_with_the_coupling_eV": 1.34, "valence_top_at": "near k = (0.33, 0.58, 0.25)", "conduction_bottom_at": "near k = (0.15, 0.54, 0.32)", "valence_spin_splitting_meV": 170, "conduction_spin_splitting_meV": 6}, "structure": {"cell": {"a": 4.381, "b": 4.688, "c": 6.905, "alpha": 87.29, "beta": 93.88, "gamma": 62.57}, "sites": [["Ag", "1a", 0, 0, 0], ["Pd", "1a", 0.5216, 0.1862, 0.3674], ["B", "1a", 0.6114, 0.6376, 0.6684], ["F", "1a", 0.2911, 0.8896, 0.6847], ["F", "1a", 0.2825, 0.6218, 0.2553], ["F", "1a", 0.4837, 0.0568, 0.1065], ["F", "1a", 0.5786, 0.3498, 0.6366], ["F", "1a", 0.7556, 0.7083, 0.5055], ["F", "1a", 0.8362, 0.5664, 0.8345]], "relaxed_in": "r²SCAN", "starting_structure": "a calculated one from the Alexandria database"}, "ground_state": {"method": "r²SCAN", "program": "dft", "energy_above_hull_meV_per_atom": 115, "magnetic_order": "none"}, "notes_on_the_results": {"notes": ["Without the coupling, neither edge is a threefold level that lies clear of the other bands, so no split-off energy is given.", "Spins at the valence edge: the band's two branches lie 167 meV apart, with their spins roughly along [1 −3 1]. The edge is a valley away from the k-points at which time reversal makes them meet, so it has no linear coefficient. Of such points the band comes nearest to the edge at the zone-boundary point k = (0.5, 0.5, 0), 109 meV lower, near which its branches part by 2αk, with α of 0.46 eV Å along [2 −1 0] and next to nothing across it.", "Spins at the conduction edge: the band's two branches lie 5.9 meV apart. The edge is a valley away from the k-points at which time reversal makes them meet, so it has no linear coefficient.", "The remaining notes are on the crystal's structure and ground state.", "The crystal's relaxation moved far from the starting structure."]}, "run_times": {"this_property": ["r²SCAN+SOC single point with band energies (9 atoms, 80 k-points, with a search for the band edges over many further k-points): 31 s on 16 vCPUs (AMD EPYC)."]}}